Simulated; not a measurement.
{"series": "Core levels after a step on several surfaces: a surface X displaces CO from Cr(CO)₆", "what_changes": "the surface", "about": "These values are gathered from the members' own records, and the series may have further members that aren't given here. A pair of members is compared in the methods that have both. The methods disagree on it if two put it in opposite orders, each by more than any stated margin, and it's otherwise too close to tell if one is within that margin. Signs are counted likewise. A percentage is null where the mean size is within the margin. Agreement between methods doesn't show that they're right.", "quantities": [{"quantity": "Cr 2p3/2 binding energy from the clean face's vacuum level, in eV", "methods_and_checks": ["Plane-wave PAW DFT in VASP 6.6.1, as the difference of total energies with and without a core hole, corrected on a surface for the hole's periodic images. Each functional takes the same structure, which r²SCAN+rVV10 in our DFT code relaxed, mostly from a learned potential's proposal. Each element's binding energies are tied to one measured line, so the functionals' agreement on their size shows little, and it's their changes between members that test them. The runs have a frozen core, and on our test molecules r²SCAN's 2p shifts of Al, Si, P and S were on average 6 to 7% larger than all-electron PySCF's, by up to 0.6 eV, and some metals' were off by as large a share or more. A small shift whose initial- and final-state parts nearly cancel can be off by a larger one. A member with unlike atoms of an element gives the sort that its note names. Unless the quantity names an element, that atom can be of another element from one member to the next, as the one that binds comes first. Outside metals each face has its own zero, its vacuum level, so a change of binding energy between faces includes that of their potentials, and spectra wouldn't show it as it stands. Members can differ in their site and coverage, and their own records have the known errors."], "members": [{"member": "hydroxylated monoclinic HfO₂(-111), with 2.3 terminal OH and 2.3 bridging OH per nm²", "note": "2p3/2 of Cr in C5CrO5, bonded to 5 C, and to O of the surface; its sort is unchecked against measurements", "r²SCAN": 580.34, "HSE06": 580.41, "PBEsol": 580.31}, {"member": "hydroxylated α-Al₂O₃(0001), with 15.3 bridging OH per nm²", "note": "2p3/2 of Cr in C5CrO5, bonded to 5 C, and to O of the surface; its sort is unchecked against measurements", "r²SCAN": 579.6, "HSE06": 579.65, "PBEsol": 579.62}, {"member": "α-cristobalite SiO₂(101) with 4.9 single silanols per nm²", "note": "2p3/2 of Cr in C5CrO5, bonded to 5 C, and to O of the surface; its sort is unchecked against measurements", "r²SCAN": 580.52, "HSE06": 580.51, "PBEsol": 580.55}, {"member": "β-Si₃N₄(0001) with 6.0 NH₂ and 6.0 NH per nm²", "note": "2p3/2 of Cr in C5CrO5, bonded to 5 C, and to N of the surface; its sort is unchecked against measurements", "r²SCAN": 579.01, "HSE06": 579.06, "PBEsol": 579.01}], "agreement": {"margin": 0.1, "all methods": {"on_each_member's_sign": {"agree": 4, "disagree": 0}, "on_each_pair's_order": {"agree": 5, "disagree": 0, "too_close_to_tell": 1}}, "HSE06 against r²SCAN": {"on_each_member's_sign": {"agree": 4, "disagree": 0}, "on_each_pair's_order": {"agree": 5, "disagree": 0, "too_close_to_tell": 1}, "mean_difference": 0.04, "mean_absolute_difference_as_percent_of_the_mean_size": 0.0, "mean_absolute_difference_in_changes_between_members_as_percent_of_their_mean_size": 4.6}, "PBEsol against r²SCAN": {"on_each_member's_sign": {"agree": 4, "disagree": 0}, "on_each_pair's_order": {"agree": 6, "disagree": 0}, "mean_difference": 0.005, "mean_absolute_difference_as_percent_of_the_mean_size": 0.0, "mean_absolute_difference_in_changes_between_members_as_percent_of_their_mean_size": 3.8}}}, {"quantity": "O 1s binding energy from the clean face's vacuum level, in eV", "methods_and_checks": ["Plane-wave PAW DFT in VASP 6.6.1, as the difference of total energies with and without a core hole, corrected on a surface for the hole's periodic images. Each functional takes the same structure, which r²SCAN+rVV10 in our DFT code relaxed, mostly from a learned potential's proposal. Each element's binding energies are tied to one measured line, so the functionals' agreement on their size shows little, and it's their changes between members that test them. The runs have a frozen core, and on our test molecules r²SCAN's 2p shifts of Al, Si, P and S were on average 6 to 7% larger than all-electron PySCF's, by up to 0.6 eV, and some metals' were off by as large a share or more. A small shift whose initial- and final-state parts nearly cancel can be off by a larger one. A member with unlike atoms of an element gives the sort that its note names. Unless the quantity names an element, that atom can be of another element from one member to the next, as the one that binds comes first. Outside metals each face has its own zero, its vacuum level, so a change of binding energy between faces includes that of their potentials, and spectra wouldn't show it as it stands. Members can differ in their site and coverage, and their own records have the known errors."], "members": [{"member": "hydroxylated monoclinic HfO₂(-111), with 2.3 terminal OH and 2.3 bridging OH per nm²", "note": "1s of O in C5CrO5, bonded to C, and to Hf of the surface; its own record has a doubt; its sort is unchecked against measurements. Its energy was slow to settle, probably as electrons drifted into a level that the hole pulls down, so every functional's value may include some or all of that transfer.", "r²SCAN": 538.55, "HSE06": 538.55, "PBEsol": 538.5}, {"member": "hydroxylated α-Al₂O₃(0001), with 15.3 bridging OH per nm²", "note": "1s of O in C5CrO5, bonded to C; the mean of 1 at 537.36 and 4 at 537.81 in r²SCAN; its sort is unchecked against measurements", "r²SCAN": 537.72, "HSE06": 537.76, "PBEsol": 537.68}, {"member": "α-cristobalite SiO₂(101) with 4.9 single silanols per nm²", "note": "1s of O in C5CrO5, bonded to C; the mean of 1 at 538.25 and 4 at 538.83 in r²SCAN; its sort is unchecked against measurements", "r²SCAN": 538.71, "HSE06": 538.7, "PBEsol": 538.69}, {"member": "β-Si₃N₄(0001) with 6.0 NH₂ and 6.0 NH per nm²", "note": "1s of O in C5CrO5, bonded to C; the mean of 1 at 536.81 and 4 at 537.28 in r²SCAN; its own record has a doubt; its sort is unchecked against measurements. At least one line's energy was slow to settle, probably as electrons drifted into a level that the hole pulls down, so every functional's value may include some or all of that transfer.", "r²SCAN": 537.19, "HSE06": 537.21, "PBEsol": 537.16}], "agreement": {"margin": 0.1, "all methods": {"on_each_member's_sign": {"agree": 4, "disagree": 0}, "on_each_pair's_order": {"agree": 6, "disagree": 0}}, "HSE06 against r²SCAN": {"on_each_member's_sign": {"agree": 4, "disagree": 0}, "on_each_pair's_order": {"agree": 6, "disagree": 0}, "mean_difference": 0.0125, "mean_absolute_difference_as_percent_of_the_mean_size": 0.0, "mean_absolute_difference_in_changes_between_members_as_percent_of_their_mean_size": 3.2}, "PBEsol against r²SCAN": {"on_each_member's_sign": {"agree": 4, "disagree": 0}, "on_each_pair's_order": {"agree": 6, "disagree": 0}, "mean_difference": -0.035, "mean_absolute_difference_as_percent_of_the_mean_size": 0.0, "mean_absolute_difference_in_changes_between_members_as_percent_of_their_mean_size": 1.9}}}, {"quantity": "C 1s binding energy from the clean face's vacuum level, in eV", "methods_and_checks": ["Plane-wave PAW DFT in VASP 6.6.1, as the difference of total energies with and without a core hole, corrected on a surface for the hole's periodic images. Each functional takes the same structure, which r²SCAN+rVV10 in our DFT code relaxed, mostly from a learned potential's proposal. Each element's binding energies are tied to one measured line, so the functionals' agreement on their size shows little, and it's their changes between members that test them. The runs have a frozen core, and on our test molecules r²SCAN's 2p shifts of Al, Si, P and S were on average 6 to 7% larger than all-electron PySCF's, by up to 0.6 eV, and some metals' were off by as large a share or more. A small shift whose initial- and final-state parts nearly cancel can be off by a larger one. A member with unlike atoms of an element gives the sort that its note names. Unless the quantity names an element, that atom can be of another element from one member to the next, as the one that binds comes first. Outside metals each face has its own zero, its vacuum level, so a change of binding energy between faces includes that of their potentials, and spectra wouldn't show it as it stands. Members can differ in their site and coverage, and their own records have the known errors."], "members": [{"member": "hydroxylated monoclinic HfO₂(-111), with 2.3 terminal OH and 2.3 bridging OH per nm²", "note": "1s of C in C5CrO5, bonded to O and Cr; the mean of 1 at 291.80 and 4 at 292.37 in r²SCAN; its own record has a doubt; its sort is unchecked against measurements. At least one line's energy was slow to settle, probably as electrons drifted into a level that the hole pulls down, so every functional's value may include some or all of that transfer.", "HSE06": 292.7, "PBEsol": 292.21}, {"member": "hydroxylated α-Al₂O₃(0001), with 15.3 bridging OH per nm²", "note": "1s of C in C5CrO5, bonded to O and Cr; its own record has a doubt; its sort is unchecked against measurements. Its energy was slow to settle, probably as electrons drifted into a level that the hole pulls down, so every functional's value may include some or all of that transfer.", "r²SCAN": 291.41, "HSE06": 291.84, "PBEsol": 291.4}, {"member": "α-cristobalite SiO₂(101) with 4.9 single silanols per nm²", "note": "1s of C in C5CrO5, bonded to O and Cr; the mean of 1 at 291.97 and 4 at 292.36 in r²SCAN; its own record has a doubt; its sort is unchecked against measurements. At least one line's energy was slow to settle, probably as electrons drifted into a level that the hole pulls down, so every functional's value may include some or all of that transfer.", "HSE06": 292.66, "PBEsol": 292.27}, {"member": "β-Si₃N₄(0001) with 6.0 NH₂ and 6.0 NH per nm²", "note": "1s of C in C5CrO5, bonded to O and Cr; its own record has a doubt; its sort is unchecked against measurements. Its energy was slow to settle, probably as electrons drifted into a level that the hole pulls down, so every functional's value may include some or all of that transfer.", "r²SCAN": 290.85, "HSE06": 291.25, "PBEsol": 290.84}]}, {"quantity": "shift from the substrate's own line, of a surface atom that the species has changed, in eV", "methods_and_checks": ["Plane-wave PAW DFT in VASP 6.6.1, as the difference of total energies with and without a core hole, corrected on a surface for the hole's periodic images. Each functional takes the same structure, which r²SCAN+rVV10 in our DFT code relaxed, mostly from a learned potential's proposal. Each element's binding energies are tied to one measured line, so the functionals' agreement on their size shows little, and it's their changes between members that test them. The runs have a frozen core, and on our test molecules r²SCAN's 2p shifts of Al, Si, P and S were on average 6 to 7% larger than all-electron PySCF's, by up to 0.6 eV, and some metals' were off by as large a share or more. A small shift whose initial- and final-state parts nearly cancel can be off by a larger one. A member with unlike atoms of an element gives the sort that its note names. Unless the quantity names an element, that atom can be of another element from one member to the next, as the one that binds comes first. Outside metals each face has its own zero, its vacuum level, so a change of binding energy between faces includes that of their potentials, and spectra wouldn't show it as it stands. Members can differ in their site and coverage, and their own records have the known errors."], "members": [{"member": "hydroxylated monoclinic HfO₂(-111), with 2.3 terminal OH and 2.3 bridging OH per nm²", "note": "1s of surface O bonded to H and Hf, and to Cr of the species; its sort is unchecked against measurements", "r²SCAN": 1.28, "HSE06": 1.24, "PBEsol": 1.2}, {"member": "hydroxylated α-Al₂O₃(0001), with 15.3 bridging OH per nm²", "note": "1s of surface O bonded to H and 2 Al, and to Cr of the species; its sort is unchecked against measurements", "r²SCAN": 1.53, "HSE06": 1.51, "PBEsol": 1.44}, {"member": "α-cristobalite SiO₂(101) with 4.9 single silanols per nm²", "note": "1s of surface O bonded to H and Si, and to Cr of the species; its sort is unchecked against measurements", "r²SCAN": 0.88, "HSE06": 0.86, "PBEsol": 0.84}, {"member": "β-Si₃N₄(0001) with 6.0 NH₂ and 6.0 NH per nm²", "note": "1s of surface N bonded to 2 H and Si, and to Cr of the species; its sort is unchecked against measurements", "r²SCAN": 1.96, "HSE06": 1.95, "PBEsol": 1.85}], "agreement": {"margin": 0.1, "all methods": {"on_each_member's_sign": {"agree": 4, "disagree": 0}, "on_each_pair's_order": {"agree": 6, "disagree": 0}}, "HSE06 against r²SCAN": {"on_each_member's_sign": {"agree": 4, "disagree": 0}, "on_each_pair's_order": {"agree": 6, "disagree": 0}, "mean_difference": -0.0225, "mean_absolute_difference_as_percent_of_the_mean_size": 1.6, "mean_absolute_difference_in_changes_between_members_as_percent_of_their_mean_size": 2.6}, "PBEsol against r²SCAN": {"on_each_member's_sign": {"agree": 4, "disagree": 0}, "on_each_pair's_order": {"agree": 6, "disagree": 0}, "mean_difference": -0.08, "mean_absolute_difference_as_percent_of_the_mean_size": 5.7, "mean_absolute_difference_in_changes_between_members_as_percent_of_their_mean_size": 6.3}}}]}